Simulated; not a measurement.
{"formula": "PdGa2Al8", "space_group": "C2/m", "property": "orbital make-up of the electronic states", "method": {"name": "r²SCAN, with Löwdin's projections of the states", "program": "our DFT code", "known_error": "In our tests on 61 crystals, our DFT code and VASP agreed within 0.05 eV on a centre and 1 point on a share nine times in ten, but another choice of orbitals often changes a share by 10 to 60% of itself, and typically moves a centre by 0.1 eV, or by 0.3 for an early metal's d and 0.7 for a metal's p."}, "notes": ["Our DFT code projects the states on free atoms' orbitals, made orthogonal by Löwdin's method, and our own script averages over energy, so counts and shares are approximate.", "A shell's centre is the mean energy of the middle 80% of its filled states, over all its element's atoms, and its marks are the means around their 10% and 90% points. Its count includes its share of the bonds, so a formally empty shell has one too.", "Energies are from the Fermi level, and states are counted down to −12 eV, or −17 for Ga 4s, Ga 4p and Al 3p. A shell may have gaps between its marks, so its centre is a mean and needn't be a level. Weight in a distant band can pull a mark far out, and the centre too.", "Densities of states are of both spins, and are converged to about 5%, except beside narrow peaks and in dips. Those at the Fermi level are averaged over about 0.1 eV, so beside a steep edge they take in its tail.", "The rest of the states lies in shells that aren't named, such as most elements' outer s, or in no orbital, as between the atoms. Most metals' empty p shells aren't projected on, so their neighbours' counts and shares take in part of that weight."], "values": {"filled_shells": {"Pd 4d": {"electrons_per_atom": 9.3, "centre_eV": -4.25, "lower_mark_eV": -5.8, "upper_mark_eV": -2.3}, "Ga 4s": {"electrons_per_atom": 1.1, "centre_eV": -5.72, "lower_mark_eV": -10.7, "upper_mark_eV": -1.1}, "Ga 4p": {"electrons_per_atom": 2.1, "centre_eV": -4.52, "lower_mark_eV": -9.3, "upper_mark_eV": -0.9}, "Al 3p": {"electrons_per_atom": 2.0, "centre_eV": -4.64, "lower_mark_eV": -9.3, "upper_mark_eV": -0.9}}, "states_at_the_fermi_level_per_eV_per_atom": 0.33, "mean_states_per_eV_per_atom_in_ranges_from_the_fermi_level": {"−1.5 to 0 eV": 0.34, "−0.3 to 0 eV": 0.34, "0 to 0.3 eV": 0.33, "0 to 1.5 eV": 0.37}, "shares_at_the_fermi_level_percent": {"Al 3p": 48, "Ga 4p": 13, "Pd 4d": 6, "Ga 4s": 5, "the rest": 28}, "states_at_the_fermi_level_per_eV_per_atom_of_its_element": {"Pd 4d": 0.21, "Ga 4s": 0.094, "Ga 4p": 0.25, "Al 3p": 0.22}}, "structure": {"cell": {"a": 14.306, "b": 4.043, "c": 6.233, "beta": 105.51}, "sites": [["Pd", "2a", 0, 0, 0], ["Ga", "4i", 0.2799, 0, 0.3672], ["Al", "4i", 0.088, 0, 0.4407], ["Al", "4i", 0.1788, 0, 0.909], ["Al", "4i", 0.3651, 0, 0.8251], ["Al", "4i", 0.4569, 0, 0.2724]], "relaxed_in": "r²SCAN", "starting_structure": "a calculated one from the Alexandria database"}, "ground_state": {"method": "r²SCAN", "program": "our DFT code", "energy_above_hull_meV_per_atom": 100, "magnetic_order": "none"}, "notes_on_the_results": {"notes": ["Within 1.5 eV of the Fermi level the density of states, per eV and atom and averaged over about 0.1 eV, is highest (0.39) at +0.70 eV. Within 1.5 eV of the Fermi level it is lowest (0.30) at −1.45 eV."]}, "run_times": {"this_property": ["Our DFT code, r²SCAN single point with density of states (11 atoms, 486 k-points, 3,179-point k-mesh for the density of states): 40 s on 16 vCPUs (AMD EPYC)."]}}